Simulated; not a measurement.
{"formula": "RaAgAmTe3", "space_group": "Cmcm", "property": "Bader charges", "method": {"name": "r²SCAN+rVV10, with Bader's analysis of the density", "program": "our DFT code", "known_error": "In our tests on over 100 crystals, our DFT code's and VASP's mean charges of an element differed by 0.01 e in the median, and by about 0.3 e at most, in perchlorates, where our DFT code's match a calculation with all the electrons."}, "notes": ["Sites are numbered by element in the order of the structure's list, and are given only where an element's atoms differ by 0.05 e or more.", "A Bader charge is not an oxidation state: in a salt it's usually smaller, and in an alloy it also counts how the atoms share the space.", "Our own script averages the atoms' charges, and gives any maximum of the density on a bond between two like atoms of a non-metal or metalloid to those atoms.", "Electrons between the atoms, as in an electride, count as an atom's unless the density has a maximum there.", "The values leave out spin–orbit coupling.", "The remaining notes are on the crystal's structure and ground state.", "Nearly all the compounds of Am and Ra from which the hull is built are copies of like elements' compounds, so a missing competing phase is likelier than usual.", "A partly filled 5f shell has several states in r²SCAN, and a calculation can end in one that is up to 0.1 eV per atom above the lowest, with another gap and another ranking of the magnetic orders. In our tests, r²SCAN's volumes for metals with moments on americium ran from 4 to 15% too large. In our tests against measurement, r²SCAN bound trivalent americium too weakly, by about 0.8 eV for each Am atom, and tetravalent by 0.4. So it can make americium divalent where it really isn't.", "The ground state's moments on americium are the spins alone, without the orbital moments that spin–orbit coupling brings. In trivalent americium, the usual kind, the orbital moment cancels the spin, so americium may really have no moment.", "DFT can miss strong correlation in the 5f bands of americium, so the real states at the Fermi level may be quite different.", "r²SCAN+rVV10 can give a metal moments that are too large, or that the real one lacks, and can choose the wrong order."], "caution": "The crystal's structure or ground state is in some doubt; see the notes after the results.", "values": {"mean_charges_e": {"Ag": 0.02, "Ra": 1.45, "Am": 1.47, "Te": -0.98}, "charges_of_unlike_sites_e": {"Te1": -0.91, "Te2": -1.02}, "mean_basin_volumes_Å3": {"Ag": 22.5, "Ra": 32.5, "Am": 22.8, "Te": 41.9}}, "structure": {"cell": {"a": 4.616, "b": 15.132, "c": 11.645}, "sites": [["Ag", "4c", 0, 0.4672, 0.25], ["Ra", "4c", 0, 0.7523, 0.25], ["Am", "4a", 0, 0, 0], ["Te", "4c", 0, 0.0737, 0.25], ["Te", "8f", 0, 0.3611, 0.0526]], "relaxed_in": "r²SCAN+rVV10", "starting_structure": "a guess, made by putting other elements into another crystal's structure, with its cell estimated from like compounds, by learned potentials and a fit to DFT's volumes"}, "ground_state": {"method": "r²SCAN+rVV10", "program": "our DFT code", "energy_above_hull_meV_per_atom": 0, "magnetic_order": "antiferromagnetic", "kind_of_order_is_decided_in_this_method": false}, "notes_on_the_results": {"notes": ["The remaining notes are on the crystal's structure and ground state.", "The magnetic order is undecided, since the lowest states are too close to rank with confidence.", "Spin–orbit coupling takes the ground state's density of states at the Fermi level from 0.51 to 0.65 per eV per atom."]}, "run_times": {"this_property": ["Our DFT code, r²SCAN+rVV10 single point with Bader charges (24 atoms, 144 k-points, spin-polarised): 8.8 min on 16 vCPUs (Intel Xeon)."]}}